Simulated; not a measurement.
{"formula": "Fe9Ge", "space_group": "C2/m", "property": "magnetic moments under pressure", "method": {"name": "r²SCAN, from cells of slightly less and more volume with the shape and atoms relaxed, at 0 K", "program": "dft", "known_error": "In our tests of r²SCAN on three strongly magnetic metals, the net moment's fall with pressure was within 12% of the measured one in two of them, but three times too small in YFe₂, and in 29 crystals whose d ln m/d ln V was 1 or more, another meta-GGA found no magnetic order in half, and typically differed by a factor of two in the rest."}, "notes": ["The remaining notes are on the crystal's structure and ground state.", "r²SCAN can give a metal moments that are too large, or that the real one lacks, and can choose the wrong order."], "structure": {"cell": {"a": 12.191, "b": 4.045, "c": 4.975, "beta": 105.83}, "sites": [["Fe", "2a", 0, 0, 0], ["Fe", "4i", 0.1991, 0, 0.3002], ["Fe", "4i", 0.2025, 0, 0.8045], ["Fe", "4i", 0.3975, 0, 0.6063], ["Fe", "4i", 0.4013, 0, 0.1068], ["Ge", "2c", 0, 0, 0.5]], "relaxed_in": "r²SCAN", "starting_structure": "a guess, made by putting other elements into another crystal's structure, and relaxing or resizing it with learned potentials"}, "values": {"log_moment_slope_with_log_volume": 0.63, "hydrostatic_bulk_modulus_GPa": 172}, "ground_state": {"method": "r²SCAN", "program": "dft", "energy_above_hull_meV_per_atom": 0, "magnetic_order": "ferromagnetic"}, "notes_on_the_results": {"notes": ["With 2% less and more volume (steps of 0.02 in ln V), and the shape and atoms relaxed, in the same magnetic order, the pressure changes by +3.63 and −3.25 GPa, which is a bulk modulus of 172 GPa. Each 1% of volume changes a by 0.34%, b by 0.33% and c by 0.33%, and the angles too.", "The integral of the spin density's size, which is 2.56 μB per atom, changes by −1.25% when squeezed and by +1.29% when stretched, so d ln m/d ln V is 0.63. The net moment changes by −0.237 and +0.254 μB per formula unit."]}, "run_times": {"this_property": ["r²SCAN relaxation in a fixed cell, 9 runs (10 atoms, 800 k-points, spin-polarised): from 33 s (1 step) to 75 s (3 steps) on 16 vCPUs (AMD EPYC), summing to 7.8 min."]}}